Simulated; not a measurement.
{"formula": "Ba2SrAl2As4", "space_group": "C2/m", "property": "phonon spectrum", "method": {"name": "harmonic phonons by finite displacements in r²SCAN+rVV10", "program": "The DFT code for the forces and phonopy 4.13 for the interpolation, with our own scripts for the force constants and sums", "known_error": "In our tests of r²SCAN on insulators without moments, the highest optical frequency at Γ, without any longitudinal shift, was typically 1.3% from the measured one (91 crystals) and the entropy at 298 K 1.2% (62), with nine in ten within about 6 and 4%, but one soft polar mode was 30% too low."}, "notes": ["The force constants are from frozen waves at 6 distinct wavevectors, on a superlattice that is at least 8 Å across.", "The LO–TO splitting is from Born charges and ε∞ found by perturbation theory with r²SCAN.", "On a superlattice under 10 Å across the displacements may be off by 5% or more, since it has few of the long waves on which they rest.", "The sums over the modes are given whether or not the crystal survives to each temperature, and leave out anharmonicity and thermal expansion.", "An instability between the calculated wavevectors could be missed, as could a weak one to a uniform strain.", "The Debye temperature is that of a Debye spectrum with the same mean frequency, and can lie far from the usual one, which rests on the sound waves.", "The dispersion's lines are in the reciprocal axes of the conventional cell, and run from Γ up to the wave that doubles the primitive cell. A point with * is interpolated, which is least sure for the lowest branches, and can make a real mode imaginary. At ζ = 0 the longitudinal modes have their shift for that direction. On a superlattice under 10 Å across, a low mode with * can be off by half or more, as one was in our test of HfVGe.", "Wavevectors q are in the reciprocal axes of the conventional cell."], "caution": "The crystal's structure or ground state is in some doubt; see the notes after the results.", "values": {"has_imaginary_modes": false, "highest_frequency_cm-1": 384, "optical_frequencies_at_gamma_cm-1": [56, 65, 71, 77, 89, 91, 98, 103, 115, 116, 129, 130, 136, 158, 164, 165, 183, 184, 240, 245, 251, 295, 357, 376], "frequencies_at_zone_boundary_cm-1": {"q = (0, 0, 1/2)": [32, 37, 54, 54, 65, 70, 78, 85, 89, 98, 106, 112, 114, 134, 134, 138, 157, 162, 175, 184, 184, 240, 244, 250, 303, 369, 373], "q = (1, 0, 0)": [37, 45, 46, 61, 74, 75, 80, 82, 86, 99, 100, 116, 116, 126, 133, 145, 156, 158, 169, 184, 187, 241, 244, 251, 307, 362, 384], "q = (1, 0, 1/2)": [45, 46, 49, 61, 64, 68, 74, 80, 89, 100, 107, 112, 116, 125, 136, 144, 154, 157, 180, 183, 184, 243, 245, 251, 302, 349, 383], "q = (1/2, 1/2, 1/2)": [58, 61, 68, 77, 83, 89, 96, 104, 108, 110, 114, 121, 130, 138, 143, 145, 164, 169, 177, 179, 180, 228, 229, 296, 297, 344, 346], "q = (1/2, 1/2, 0)": [59, 66, 68, 78, 83, 89, 91, 101, 108, 108, 118, 121, 133, 139, 141, 145, 168, 171, 176, 177, 180, 228, 230, 296, 296, 339, 351]}, "dispersion_cm-1": {"(ζ, 0, 0)": {"ζ = 0": [0, 0, 0, 56, 66, 71, 77, 89, 98, 98, 103, 115, 116, 130, 136, 142, 158, 165, 172, 183, 184, 240, 245, 251, 309, 372, 376], "ζ = 1/2*": [25, 26, 44, 54, 66, 74, 78, 87, 89, 95, 110, 111, 120, 131, 135, 139, 158, 161, 171, 184, 185, 240, 244, 251, 308, 366, 382], "ζ = 1": [37, 45, 46, 61, 74, 75, 80, 82, 86, 99, 100, 116, 116, 126, 133, 145, 156, 158, 169, 184, 187, 241, 244, 251, 307, 362, 384]}, "(0, ζ, 0)": {"ζ = 0": [0, 0, 0, 56, 65, 71, 86, 89, 91, 98, 103, 115, 116, 129, 130, 136, 164, 165, 172, 183, 184, 240, 251, 280, 295, 357, 376], "ζ = 1/2*": [59, 66, 68, 78, 83, 88, 93, 101, 102, 111, 119, 122, 135, 137, 139, 147, 168, 171, 176, 179, 179, 229, 229, 294, 297, 339, 351], "ζ = 1": [37, 45, 46, 61, 74, 75, 80, 82, 86, 99, 100, 116, 116, 126, 133, 145, 156, 158, 169, 184, 187, 241, 244, 251, 307, 362, 384]}, "(0, 0, ζ)": {"ζ = 0": [0, 0, 0, 56, 66, 71, 77, 89, 98, 103, 103, 115, 123, 130, 136, 136, 158, 165, 171, 183, 184, 240, 245, 251, 296, 369, 376], "ζ = 1/4*": [21, 21, 46, 55, 60, 74, 75, 79, 98, 103, 105, 115, 118, 131, 134, 137, 157, 163, 173, 183, 184, 240, 244, 250, 299, 369, 375], "ζ = 1/2": [32, 37, 54, 54, 65, 70, 78, 85, 89, 98, 106, 112, 114, 134, 134, 138, 157, 162, 175, 184, 184, 240, 244, 250, 303, 369, 373]}}, "density_of_states": {"bin_width_cm-1": 20, "percent_of_modes": [0, 1, 7, 12, 12, 12, 10, 8, 13, 3, 0, 5, 4, 1, 3, 3, 1, 4, 2, 0]}, "mean_frequency_cm-1": 154, "mean_frequency_by_element_cm-1": {"Ba": 78, "Sr": 125, "Al": 266, "As": 143}, "debye_temperature_of_the_mean_frequency_K": 295, "widest_gap_cm-1": 35, "branch_groups": [{"branches": 21, "range_cm-1": [0, 188], "kinetic_energy_percent": {"As": 53, "Ba": 28, "Sr": 14}}, {"branches": 4, "range_cm-1": [223, 311], "kinetic_energy_percent": {"Al": 85, "As": 13}}, {"branches": 2, "range_cm-1": [333, 384], "kinetic_energy_percent": {"Al": 84, "As": 15}}], "zero_point_energy_meV_per_atom": 28.6, "vibrational_free_energy_meV_per_atom": {"50 K": 28, "100 K": 23, "200 K": 1, "298 K": -33, "600 K": -177, "1000 K": -429}, "vibrational_entropy_J_per_K_mol_atoms": {"50 K": 5.0, "100 K": 14.1, "200 K": 27.8, "298 K": 36.9, "600 K": 53.8, "1000 K": 66.5}, "isochoric_heat_capacity_J_per_K_mol_atoms": {"50 K": 9.2, "100 K": 16.9, "200 K": 22.1, "298 K": 23.5, "600 K": 24.6, "1000 K": 24.8}, "isochoric_specific_heat_at_298_K_J_per_g_K": 0.296, "mean_on_site_force_constant_N_per_m": {"Ba": 55, "Sr": 90, "Al": 123, "As": 105}, "rms_displacement_along_one_axis_at_298_K_Å": {"Ba": 0.11, "Sr": 0.097, "Al": 0.097, "As": 0.095}, "rms_displacement_along_one_axis_at_0_K_Å": {"Ba": 0.042, "Sr": 0.042, "Al": 0.054, "As": 0.043}, "rms_displacement_by_axis_at_298_K_Å": {"Ba": {"a": 0.11, "b": 0.109, "c": 0.114}, "Sr": {"a": 0.097, "b": 0.092, "c": 0.098}, "Al": {"a": 0.095, "b": 0.095, "c": 0.103}, "As": {"a": 0.096, "b": 0.094, "c": 0.098}}}, "structure": {"cell": {"a": 16.29, "b": 4.175, "c": 7.9, "beta": 110.69}, "sites": [["Ba", "4i", 0.124, 0, 0.5448], ["Sr", "2a", 0, 0, 0], ["Al", "4i", 0.3281, 0, 0.0263], ["As", "4i", 0.2123, 0, 0.1781], ["As", "4i", 0.4707, 0, 0.2592]], "relaxed_in": "r²SCAN+rVV10", "starting_structure": "a calculated one from the Alexandria database"}, "ground_state": {"method": "r²SCAN+rVV10", "program": "dft", "energy_above_hull_meV_per_atom": 25, "magnetic_order": "none"}, "notes_on_the_results": {"notes": ["The optical frequencies at Γ are without the shift of the longitudinal modes, which takes none above the highest.", "The zone's boundary is listed only where a wave doubles the cell. The softest mode there has 39% of its kinetic energy on Ba, 39% on As and 14% on Sr, and moves the atoms mostly along b.", "The remaining notes are on the crystal's structure and ground state.", "At its size, the gap in r²SCAN+rVV10 is typically 20 to 40% too narrow, by our tests, and can be under half the real one."]}, "run_times": {"this_property": ["r²SCAN+rVV10 single point, 81 runs: from 17 s (9 atoms, 256 k-points) to 46 s (18 atoms, 128 k-points) on 16 vCPUs (AMD EPYC), summing to 43 min.", "r²SCAN DFPT permittivity and Born charges with their ground state (9 atoms, 160 k-points, further k-points of its own for the field's response): 60 s on 16 vCPUs (AMD EPYC).", "phonopy, phonon spectrum and thermal properties from given force constants (9 atoms): 3 s on 4 vCPUs (Intel Xeon).", "phonopy, phonon density of states from given force constants (9 atoms): 2 s on 4 vCPUs (Intel Xeon).", "phonopy, phonon dispersion from given force constants (9 atoms): 2 s on 4 vCPUs (Intel Xeon).", "Together these used 12 vCPU-hours."]}}